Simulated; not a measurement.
{"formula": "Ti(IO3)4", "space_group": "P-1", "property": "lattice thermal conductivity", "of": {"temperature_K": 300}, "method": {"name": "the phonons' Boltzmann equation with three-phonon, four-phonon and isotope scattering, and wave-like tunnelling between branches, on forces from r²SCAN+rVV10", "program": "The DFT code, phono3py 4.13 and FourPhonon 1.3, with our own scripts for the force constants", "known_error": "In our test of r²SCAN near 300 K on 7 crystals with such strongly damped phonons, it was typically a factor of 1.4 from the measured value, and mostly too low."}, "notes": ["The crystal is taken as perfectly ordered, and any mixing of its elements on one kind of site, as in a solid solution, would usually lower the conductivity, and greatly if their masses differ widely.", "The conductivity is a mean over directions, for the perfect lattice as it is at 0 K, whether or not that survives to this temperature.", "The force constants were fitted to the forces in 142 randomly displaced supercells, with Born charges found by perturbation theory with r²SCAN.", "The strongest bonds set the cubic forces' share, which says little of a loosely held atom.", "The carriers' medians are weighted by the heat that each mode carries, and that of the free path needn't be the product of the other two. These medians follow whichever modes still carry the heat, so more scattering can raise them.", "The carriers' speed along a direction is only its part that way, and the figures that name no direction are of the mean.", "Branches are counted from the lowest at each wavevector.", "The phonons' mesh has 441 wavevectors, and a listed mode's share of the heat is that of all its equivalent wavevectors together. The modes nearest Γ also stand for the longer waves that the mesh misses, so their shares, and those of the lowest frequencies, depend on the mesh. The four-phonon rates are sampled at random, so the lifetime and share of a mode that is scattered mostly that way can be far off.", "Tunnelling between branches is in the conductivity, and is left out of the shares of the heat and of the medians.", "An element's sites are numbered in the order in which the structure lists them.", "Wavevectors q are in the reciprocal axes of the conventional cell.", "The values leave out spin–orbit coupling.", "The remaining notes are on the crystal's structure and ground state.", "The gap in r²SCAN+rVV10 is typically 20 to 30% too narrow, by our tests."], "caution": "Some of these results are doubtful; see the notes after them.", "structure": {"cell": {"a": 5.387, "b": 6.644, "c": 7.363, "alpha": 88.67, "beta": 74.14, "gamma": 77.03}, "sites": [["Ti", "1a", 0, 0, 0], ["I", "2i", 0.0836, 0.3094, 0.323], ["I", "2i", 0.4813, 0.2691, 0.773], ["O", "2i", 0.0536, 0.7309, 0.8767], ["O", "2i", 0.138, 0.4322, 0.6178], ["O", "2i", 0.2363, 0.89, 0.1492], ["O", "2i", 0.3035, 0.0588, 0.8007], ["O", "2i", 0.3445, 0.7846, 0.4702], ["O", "2i", 0.3651, 0.3947, 0.1794]], "relaxed_in": "r²SCAN+rVV10", "starting_structure": "a calculated one from the Open Quantum Materials Database"}, "values": {"conductivity_W_per_m_K": 1.7, "conductivity_by_axis_W_per_m_K": {"a": 2.4, "b": 1.4, "c": 1.5}, "principal_conductivities_W_per_m_K": [1.2, 1.3, 2.5], "isotopically_pure_conductivity_W_per_m_K": 1.7, "conductivity_in_100_nm_grains_W_per_m_K": 1.5, "conductivity_by_axis_within_one_100_nm_grain_W_per_m_K": {"a": 2.2, "b": 1.3, "c": 1.4}, "frequency_below_which_heat_is_carried_in_100_nm_grains_cm-1": {"50%": 59, "90%": 333}, "percent_of_heat_by_the_lowest_three_branches_in_100_nm_grains": 54, "lattice_thermal_diffusivity_mm2_per_s": 0.77, "isochoric_heat_capacity_MJ_per_m3_K": 2.18, "heat_carriers": {"median_free_path_nm": 4.6, "median_speed_km_per_s": 2.3, "median_lifetime_ps": 2.2, "percent_of_heat_capacity_that_carries_half_the_heat": 2.0}, "heat_carriers_along_the_best_direction": {"median_speed_km_per_s": 2.0, "median_lifetime_ps": 2.4, "percent_of_heat_capacity_that_carries_half_the_heat": 1.2}, "heat_carriers_along_the_worst_direction": {"median_speed_km_per_s": 1.4, "median_lifetime_ps": 2.3, "percent_of_heat_capacity_that_carries_half_the_heat": 1.3}, "frequency_below_which_heat_is_carried_cm-1": {"50%": 52, "90%": 317}, "percent_of_heat_by_frequency_cm-1": {"0 to 50": 47, "50 to 100": 24, "100 to 150": 8, "150 to 200": 4, "200 to 250": 3, "250 to 300": 3, "300 to 350": 3, "350 to 400": 2, "400 to 450": 1, "450 to 500": 1, "over 500": 5}, "percent_of_heat_by_branch": {"1": 19, "2": 21, "3": 18, "4": 4, "5": 3, "6": 2, "7 to 51": 33}, "modes_that_carry_the_most_heat": [{"branch": 3, "at": "q = (0, 0, 1/7)", "equivalent_wavevectors": 2, "frequency_cm-1": 25, "speed_km_per_s": 4.5, "lifetime_ps": 15, "percent_of_heat": 3.2}, {"branch": 1, "at": "q = (0, 0, 1/7)", "equivalent_wavevectors": 2, "frequency_cm-1": 7, "speed_km_per_s": 3.9, "lifetime_ps": 14, "percent_of_heat": 2.3}, {"branch": 3, "at": "q = (0, 1/7, 0)", "equivalent_wavevectors": 2, "frequency_cm-1": 25, "speed_km_per_s": 4.0, "lifetime_ps": 11, "percent_of_heat": 2.2}, {"branch": 2, "at": "q = (1/9, 0, 0)", "equivalent_wavevectors": 2, "frequency_cm-1": 23, "speed_km_per_s": 3.2, "lifetime_ps": 11, "percent_of_heat": 1.3}, {"branch": 3, "at": "q = (1/9, 0, 0)", "equivalent_wavevectors": 2, "frequency_cm-1": 31, "speed_km_per_s": 4.2, "lifetime_ps": 5.9, "percent_of_heat": 1.2}, {"branch": 3, "at": "q = (1/9, 1/7, 0)", "equivalent_wavevectors": 2, "frequency_cm-1": 44, "speed_km_per_s": 4.6, "lifetime_ps": 4.7, "percent_of_heat": 1.2}, {"branch": 3, "at": "q = (1/9, 0, 1/7)", "equivalent_wavevectors": 2, "frequency_cm-1": 38, "speed_km_per_s": 4.2, "lifetime_ps": 5.6, "percent_of_heat": 1.1}, {"branch": 2, "at": "q = (1/9, 1/7, 0)", "equivalent_wavevectors": 2, "frequency_cm-1": 24, "speed_km_per_s": 3.3, "lifetime_ps": 8.8, "percent_of_heat": 1.1}], "heat_capacity_weighted_anharmonic_linewidth_percent_of_frequency": 4.8, "cubic_forces_at_classical_thermal_displacements_percent_of_harmonic": 15, "four_phonon_percent_of_heat_carrying_phonons_scattering": 16, "tunnelling_percent_of_conductivity": 28}, "ground_state": {"method": "r²SCAN+rVV10", "program": "dft", "energy_above_hull_meV_per_atom": 0, "magnetic_order": "none"}, "notes_on_the_results": {"notes": ["The direction of the lowest principal value lies 14° from the normal to a and c.", "The conductivity would be 17% higher without four-phonon scattering, and 2% lower in the relaxation-time approximation.", "Our own correction for the longest sound waves, which phono3py's mesh samples poorly, gives 8% of the conductivity.", "The grains' walls are taken to scatter every phonon. The conductivity in grains includes 0.47 W/(m K) of tunnelling, which was calculated again with the walls' scattering added to the modes' widths. The values by axis within one grain include tunnelling.", "Tunnelling isn't calculated again for the mean values without four-phonon scattering and with one isotope of each element, but is held at 0.47 W/(m K).", "By the fitted force constants, the lowest optical mode at Γ is 52 cm⁻¹, with 78% of its kinetic energy on O (42% on O3 and 32% on O4) and 22% on I (19% on I2); and the lowest mode of the waves that double the cell, at q = (0, 0, 1/2), is 29 cm⁻¹, with 60% of its kinetic energy on I (45% on I2 and 15% on I1) and 31% on O. Under 40 cm⁻¹ the fit can be off by tens of cm⁻¹, and can hide a weak instability. A mode can be low because its atoms are heavy, so these shares needn't show which atom is held most loosely.", "At 300 K its phonons are strongly damped. Heat then also shifts their frequencies, which is left out, and can change the value by a third or more.", "A separate calculation of its harmonic spectrum, by frozen waves, found no imaginary mode at its own wavevectors."]}, "run_times": {"this_property": ["Drawing of randomly displaced supercells: 4 s on 4 vCPUs (Intel Xeon).", "r²SCAN+rVV10 single point, 144 runs: from 4 s (68 atoms, 4 k-points) to 40 s (85 atoms, 6 k-points) on 16 vCPUs, summing to 35 min.", "r²SCAN+rVV10 single point, 2 runs (51 atoms, 4 k-points): 16 s each on 4 vCPUs (Intel Xeon).", "r²SCAN DFPT permittivity and Born charges with their ground state (17 atoms, 75 k-points, further k-points of its own for the field's response): 21 s on 16 vCPUs (AMD EPYC).", "phono3py and FourPhonon, phonon Boltzmann transport with three-phonon scattering and randomly sampled four-phonon processes, after a fit of force constants to given forces (17 atoms, 441 three-phonon q-points): 14 min on 16 vCPUs (AMD EPYC).", "Together these used 13 vCPU-hours."]}}